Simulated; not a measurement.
{"formula": "Y8IrIn3", "space_group": "P6_3mc", "property": "Mössbauer parameters", "of": {"nucleus": "193Ir"}, "method": {"name": "r²SCAN", "program": "dft", "known_error": "These runs use's own PAW data, which differ from the ground state's."}, "notes": ["Spin–orbit coupling is left out, which can move the gradients at and beside Ir and In. In our tests it moved some heavy elements' by next to nothing, and Bi's in Bi₂Se₃ by over half."], "caution": "The crystal's structure or ground state is in some doubt; see the notes after the results.", "structure": {"cell": {"a": 10.398, "c": 7.155}, "sites": [["Y", "2a", 0, 0, 0], ["Y", "2b", "1/3", "2/3", 0.1017], ["Y", "6c", 0.1759, 0.8241, 0.7781], ["Y", "6c", 0.465, 0.535, 0.4849], ["Ir", "2b", "1/3", "2/3", 0.7111], ["In", "6c", 0.1636, 0.8364, 0.2346]], "relaxed_in": "r²SCAN", "starting_structure": "a guess, made by putting other elements into another crystal's structure, and relaxing or resizing it with learned potentials"}, "values": {"sites": {"Ir": {"isomer_shift_mm_per_s": 2.38, "quadrupole_splitting_mm_per_s": 1.45, "Vzz_1e21_V_per_m2": 9.38, "asymmetry": 0, "Vzz_axis": "along c (towards a neighbouring Y)"}}}, "ground_state": {"method": "r²SCAN", "program": "dft", "energy_above_hull_meV_per_atom": 0, "magnetic_order": "none"}, "notes_on_the_results": {"notes": ["The parameters are for atoms at rest. Velocities are for the γ ray of 73 keV. The splitting has the sign of eQVzz, for the ground level's tabulated quadrupole moment Q of +751 mb (Stone, IAEA, INDC(NDS)-0833, 2021).", "By Löwdin's projections in the DFT code, Ir's d orbitals hold 7.98 electrons, and dxy + dx²−y² − (dxz + dyz)/2 − dz² is −0.03, with z along the axis of Vzz. These counts move charge from anions to cations, so they compare only between sites with like neighbours, and to about 0.03 electron. A positive imbalance makes Vzz more positive, but uneven p orbitals, which aren't counted, often outweigh it.", "The isomer shift is against Ir metal, from the density at the nucleus by a straight line that is fitted to the measured shifts of 7 sites. So few sites make the known error itself unsure, and five of them are complex ions, which we calculated in salts of our own choice.", "The remaining notes are on the crystal's structure and ground state.", "The ground state's bands, in r²SCAN, touch or overlap only slightly, and that functional can close a real gap."]}, "run_times": {"this_property": ["r²SCAN single point with electric field gradients (24 atoms, 324 k-points): 88 s on 4 vCPUs (Intel Xeon).", "r²SCAN single point with electric field gradients on a coarser k-mesh as a check (24 atoms, 175 k-points): 2.5 min on 4 vCPUs (Intel Xeon).", "r²SCAN single point (24 atoms, 175 k-points): 34 s on 16 vCPUs (AMD EPYC).", "Together these used 25 vCPU-minutes."]}}